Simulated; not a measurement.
{"material": "amorphous Al₁O₀.₆N₀.₆ on monolayer WSe₂", "family": "amorphous insulators on monolayer channels", "design": {"channel": "WSe2", "host": "Al", "guest": null, "share": 0.3, "nitrogen": 0.5}, "what": "one periodic stack of amorphous Al₁O₀.₆N₀.₆ and monolayer WSe₂, with two interfaces", "formula": "Al74W12H8N46O46Se24", "method": "A stack is periodic, with one perfect trigonal prismatic sheet of 12 formula units between the two faces of a film of the insulator. The film was melted and quenched alone by the learned potential PET-MAD, with every mass set to 25 u, and four hydrogens on each face, which extra anions balance (two H₂O in an oxide). Restraints kept it within 21 Å, the anions apart, and each hydrogen on an anion near its face. That potential, with D3's dispersion, laid the sheet on the film and set the stack's height. Then r²SCAN+rVV10 relaxed its atoms for up to about eight steps at Γ, and r²SCAN at one other k-point lined up the sheet and the film's middle by the potentials at their atoms. The insulator's edges are medians over 6 cells of the glass alone, which PET-MAD quenched and r²SCAN relaxed. They are from PBE0 with 1/ε∞ of exact exchange, in one snapshot of PET-MAD's zero-point and 300 K vibrations. The sheet is cut from the 2H crystal, as r²SCAN+rVV10 relaxes that. Its edges are the free sheet's in HSE06, each moved as spin–orbit coupling moves r²SCAN's. The code is our DFT code, but for the crystal, the spin–orbit shifts and the glass's ε∞, which are VASP's.", "check_against_measurements": {"summary": "This method failed its check, against 20 barriers for holes by photoemission on MoS₂ and WS₂ of one or more layers. A change of insulator was 1.31 eV off (root mean square), where 0.5 was allowed and predicting no change gives 1.28. The values were 1.0 eV off, and the worst, one each of TiO₂ and ZnO, 2.5 eV. Three changes of channel on silica were 0.95 eV off, against 0.57. Six conduction edges by internal photoemission were from 0.4 eV too low to 1.4 eV too high. These figures are from before hydrogen was tethered to the anions in the melt. The channel's gap, which the barrier for electrons subtracts, is unchecked, as are the density, the permittivity and the bonds.", "properties": {}}, "caveats": ["The barriers rest on the dipoles of the film's faces, which the potential and the assumed amount of hydrogen set, and the standard errors leave that out. The potential feels no long-range field, and nothing keeps a film unpolarised. So a stack's barriers are for the film's middle, between faces whose own can differ by 2 eV. An insulator that is grown on a sheet may meet it quite differently, and its screening of the sheet's gap isn't included.", "A stack has a gap if r²SCAN gives it over 0.3 eV at its one k-point. The others are averaged in, and the mean is unsound if they are the majority.", "By our own rule, a cell is partly crystallised if its cations' strongest Bragg peak is over half a perfect crystal's. Glassy ones have 0.15 to 0.4 of it, and some lie between.", "The hybrid's gaps of these glasses can miss those of real films by about 2 eV either way. Silica's is 9.9 eV against a measured 8.9 (Afanas'ev and Stesmans, 2000).", "The quick quench leaves defects in some films, such as molecules of water, or silicon with under four anions."], "this_stack": {"electron_barrier_ev": 0.827, "hole_barrier_ev": 2.107, "r2scan_gap_at_one_k_point_ev": 1.905}, "mean_of_all_stacks": {"electron_barrier_ev": 1.141, "hole_barrier_ev": 1.794, "percent_with_a_gap": 100.0}, "partly_crystallised": false, "strongest_bragg_peak_of_the_cations": 0.206, "closest_pair_across_without_hydrogen": {"atoms": "Se–Al", "angstrom": 2.75}, "hydrogens_on_no_anion": 0, "oxygens_with_two_or_more_hydrogens": 0, "quench_ps": 13.8, "structure_from_learned_potential": {"lattice_angstrom": [[11.424, 0.0, 0.0], [-5.712, 9.894, 0.0], [0.0, 0.0, 26.594]], "sites_fractional": [["W", 0.1675, 0.6761, 0.057], ["Se", 0.833, 0.3435, 0.9937], ["Se", 0.834, 0.3444, 0.119], ["W", 0.3352, 0.01, 0.0586], ["Se", 0.0016, 0.678, 0.9941], ["Se", 0.9987, 0.6739, 0.1181], ["W", 0.1684, 0.1789, 0.0579], ["Se", 0.8327, 0.8434, 0.9955], ["Se", 0.8347, 0.8437, 0.1201], ["W", 0.3345, 0.5121, 0.0581], ["Se", 0.0015, 0.1767, 0.9954], ["Se", 0.0004, 0.1782, 0.1198], ["W", 0.5004, 0.8433, 0.058], ["Se", 0.1687, 0.5105, 0.9943], ["Se", 0.1658, 0.5096, 0.12], ["W", 0.5018, 0.3436, 0.0581], ["Se", 0.1709, 0.0124, 0.9965], ["Se", 0.167, 0.0109, 0.12], ["W", 0.6667, 0.6766, 0.0579], ["Se", 0.3358, 0.346, 0.9962], ["Se", 0.336, 0.3455, 0.12], ["W", 0.8335, 0.0104, 0.0577], ["Se", 0.5007, 0.6773, 0.9952], ["Se", 0.5014, 0.6776, 0.121], ["W", 0.6662, 0.1767, 0.0571], ["Se", 0.3348, 0.8443, 0.9952], ["Se", 0.3325, 0.8416, 0.1207], ["W", 0.833, 0.5099, 0.056], ["Se", 0.4979, 0.1753, 0.9956], ["Se", 0.502, 0.1772, 0.1209], ["W", 0.0004, 0.8432, 0.0573], ["Se", 0.6649, 0.5097, 0.9948], ["Se", 0.6695, 0.5109, 0.1201], ["W", 0.001, 0.3445, 0.0567], ["Se", 0.6665, 0.0096, 0.9949], ["Se", 0.6673, 0.0111, 0.1202], ["Al", 0.9707, 0.7153, 0.8635], ["Al", 0.009, 0.3205, 0.5393], ["N", 0.8053, 0.5581, 0.8758], ["Al", 0.4781, 0.5005, 0.5289], ["O", 0.3652, 0.8224, 0.482], ["N", 0.936, 0.1074, 0.8647], ["Al", 0.4607, 0.9983, 0.5049], ["O", 0.3653, 0.3226, 0.5165], ["Al", 0.3064, 0.1037, 0.423], ["Al", 0.5404, 0.5971, 0.4215], ["N", 0.2317, 0.2859, 0.2406], ["Al", 0.0365, 0.0968, 0.4915], ["O", 0.458, 0.8257, 0.3461], ["Al", 0.3064, 0.8678, 0.6145], ["Al", 0.468, 0.9309, 0.2898], ["Al", 0.757, 0.5623, 0.482], ["Al", 0.0789, 0.07, 0.3825], ["O", 0.0424, 0.0163, 0.5451], ["O", 0.6316, 0.0271, 0.2693], ["Al", 0.3155, 0.2453, 0.7178], ["O", 0.905, 0.0527, 0.2775], ["O", 0.5922, 0.9407, 0.5276], ["Al", 0.8444, 0.1815, 0.8345], ["N", 0.3713, 0.9255, 0.7784], ["O", 0.0848, 0.9963, 0.2856], ["Al", 0.7252, 0.3227, 0.5304], ["Al", 0.9781, 0.7096, 0.2629], ["N", 0.7157, 0.2631, 0.5986], ["Al", 0.7803, 0.3955, 0.889], ["O", 0.11, 0.2792, 0.5047], ["O", 0.8416, 0.7816, 0.5975], ["N", 0.4153, 0.2086, 0.6108], ["O", 0.9792, 0.4913, 0.7689], ["Al", 0.2952, 0.3829, 0.3575], ["Al", 0.3427, 0.9252, 0.7102], ["N", 0.648, 0.5805, 0.3727], ["N", 0.5913, 0.7716, 0.6515], ["Al", 0.605, 0.2261, 0.4427], ["N", 0.4239, 0.6296, 0.5373], ["Al", 0.4757, 0.1957, 0.3229], ["N", 0.5477, 0.1972, 0.5096], ["N", 0.9261, 0.2056, 0.7682], ["Al", 0.4932, 0.7793, 0.4948], ["Al", 0.5391, 0.9386, 0.7931], ["N", 0.1154, 0.686, 0.8487], ["N", 0.9441, 0.7123, 0.7093], ["O", 0.8336, 0.7198, 0.4478], ["O", 0.8995, 0.3558, 0.8591], ["Al", 0.5602, 0.3998, 0.3677], ["Al", 0.1344, 0.3299, 0.7725], ["N", 0.1273, 0.4093, 0.7097], ["O", 0.7722, 0.5148, 0.5462], ["Al", 0.0956, 0.1623, 0.2793], ["N", 0.7077, 0.4864, 0.6516], ["O", 0.8361, 0.2327, 0.5214], ["N", 0.3518, 0.9855, 0.8807], ["N", 0.4772, 0.4015, 0.7036], ["O", 0.4016, 0.3222, 0.3252], ["O", 0.5568, 0.504, 0.2433], ["Al", 0.9975, 0.9973, 0.8386], ["Al", 0.798, 0.8598, 0.4328], ["O", 0.7461, 0.0292, 0.3597], ["Al", 0.5162, 0.1277, 0.8587], ["N", 0.2834, 0.3135, 0.7765], ["Al", 0.9157, 0.601, 0.7606], ["O", 0.0899, 0.4974, 0.5401], ["N", 0.4731, 0.9863, 0.6577], ["O", 0.8908, 0.7128, 0.8028], ["N", 0.8638, 0.0345, 0.4623], ["Al", 0.8253, 0.412, 0.3107], ["N", 0.058, 0.7587, 0.5216], ["Al", 0.0911, 0.6576, 0.3608], ["Al", 0.1977, 0.8174, 0.4736], ["O", 0.0065, 0.2788, 0.6058], ["Al", 0.886, 0.4389, 0.4163], ["O", 0.3103, 0.0052, 0.4739], ["O", 0.8659, 0.9228, 0.6954], ["N", 0.4309, 0.7793, 0.8387], ["O", 0.9775, 0.5813, 0.62], ["N", 0.0252, 0.8924, 0.8888], ["N", 0.7561, 0.403, 0.4613], ["Al", 0.309, 0.0514, 0.7823], ["Al", 0.4063, 0.2009, 0.5404], ["Al", 0.5167, 0.3854, 0.6373], ["Al", 0.735, 0.0622, 0.4965], ["N", 0.1143, 0.2379, 0.3443], ["Al", 0.8246, 0.1418, 0.4115], ["O", 0.8382, 0.7299, 0.2868], ["N", 0.29, 0.5243, 0.6286], ["N", 0.4813, 0.2238, 0.3978], ["N", 0.2848, 0.2151, 0.8899], ["O", 0.7382, 0.4723, 0.7664], ["Al", 0.6, 0.9385, 0.6691], ["N", 0.1528, 0.5452, 0.3396], ["O", 0.2053, 0.0225, 0.3699], ["Al", 0.0646, 0.6354, 0.5608], ["Al", 0.6673, 0.5137, 0.7146], ["Al", 0.7858, 0.1031, 0.2973], ["Al", 0.2917, 0.8328, 0.8436], ["O", 0.4044, 0.9966, 0.5676], ["O", 0.1415, 0.7445, 0.4163], ["Al", 0.8184, 0.4254, 0.6371], ["Al", 0.2195, 0.0306, 0.884], ["Al", 0.3795, 0.3017, 0.8338], ["Al", 0.2569, 0.3188, 0.4648], ["N", 0.1699, 0.1422, 0.443], ["N", 0.6422, 0.0789, 0.4381], ["Al", 0.1576, 0.3455, 0.6491], ["Al", 0.7352, 0.5975, 0.597], ["O", 0.1793, 0.475, 0.8173], ["Al", 0.8354, 0.6832, 0.3796], ["N", 0.9392, 0.3195, 0.4059], ["N", 0.8592, 0.5273, 0.2551], ["N", 0.3842, 0.0289, 0.2967], ["N", 0.5983, 0.7853, 0.4356], ["N", 0.6417, 0.9286, 0.7394], ["N", 0.6705, 0.6603, 0.7476], ["Al", 0.8313, 0.2066, 0.6254], ["O", 0.6261, 0.2595, 0.8956], ["O", 0.5186, 0.4759, 0.8209], ["Al", 0.5269, 0.1281, 0.6111], ["Al", 0.7821, 0.8729, 0.6372], ["Al", 0.3323, 0.6252, 0.803], ["O", 0.0689, 0.8034, 0.2118], ["Al", 0.6951, 0.5306, 0.2773], ["Al", 0.8369, 0.0201, 0.7449], ["Al", 0.4491, 0.4863, 0.7581], ["Al", 0.7069, 0.5605, 0.8182], ["O", 0.242, 0.7214, 0.5779], ["O", 0.8522, 0.3202, 0.6778], ["N", 0.9072, 0.8935, 0.3738], ["N", 0.1511, 0.9005, 0.6224], ["Al", 0.9534, 0.354, 0.7297], ["O", 0.3601, 0.7592, 0.263], ["Al", 0.586, 0.9146, 0.3931], ["O", 0.1054, 0.7729, 0.3109], ["N", 0.3615, 0.4504, 0.4197], ["Al", 0.4765, 0.6265, 0.6112], ["Al", 0.3267, 0.6496, 0.3189], ["O", 0.1623, 0.0212, 0.8154], ["O", 0.6486, 0.0871, 0.8298], ["Al", 0.8655, 0.797, 0.7436], ["O", 0.2021, 0.2172, 0.6628], ["Al", 0.3953, 0.4144, 0.2668], ["Al", 0.9052, 0.9046, 0.3047], ["O", 0.7621, 0.0321, 0.6355], ["Al", 0.0387, 0.3591, 0.3477], ["Al", 0.581, 0.7429, 0.7235], ["O", 0.8917, 0.9348, 0.7857], ["O", 0.8828, 0.2888, 0.3047], ["N", 0.6439, 0.3571, 0.3146], ["Al", 0.207, 0.9531, 0.3113], ["O", 0.3667, 0.5195, 0.3105], ["Al", 0.0688, 0.7374, 0.6643], ["N", 0.548, 0.5218, 0.5917], ["O", 0.4465, 0.1976, 0.8121], ["N", 0.9003, 0.5541, 0.3651], ["N", 0.3982, 0.6209, 0.7418], ["Al", 0.2609, 0.5825, 0.5665], ["Al", 0.0321, 0.8688, 0.5662], ["N", 0.2941, 0.071, 0.7132], ["Al", 0.2577, 0.5931, 0.691], ["Al", 0.2421, 0.08, 0.6465], ["N", 0.2354, 0.7485, 0.6815], ["O", 0.5958, 0.5515, 0.4807], ["Al", 0.044, 0.5087, 0.8324], ["H", 0.8535, 0.4828, 0.2213], ["H", 0.2956, 0.7397, 0.2365], ["H", 0.2278, 0.2707, 0.2029], ["H", 0.0988, 0.8979, 0.2091], ["H", 0.2259, 0.2473, 0.9062], ["H", 0.4689, 0.7716, 0.8725], ["H", 0.952, 0.1234, 0.9023], ["H", 0.9756, 0.8838, 0.9216]]}, "structure_after_r2scan": {"lattice_angstrom": [[11.424, 0.0, 0.0], [-5.712, 9.894, 0.0], [0.0, 0.0, 26.594]], "sites_fractional": [["W", 0.1587, 0.6922, 0.0581], ["Se", 0.8255, 0.3592, 0.9943], ["Se", 0.8252, 0.3605, 0.1189], ["W", 0.327, 0.0262, 0.0594], ["Se", 0.9938, 0.694, 0.9944], ["Se", 0.988, 0.6882, 0.1191], ["W", 0.1603, 0.1951, 0.0589], ["Se", 0.8248, 0.8599, 0.9958], ["Se", 0.8258, 0.8596, 0.1211], ["W", 0.3262, 0.5286, 0.0588], ["Se", 0.9942, 0.1934, 0.9958], ["Se", 0.9924, 0.1946, 0.1212], ["W", 0.4934, 0.8606, 0.0587], ["Se", 0.161, 0.5278, 0.9948], ["Se", 0.1582, 0.5264, 0.1214], ["W", 0.4935, 0.3595, 0.0582], ["Se", 0.1621, 0.0282, 0.9972], ["Se", 0.1583, 0.0263, 0.1212], ["W", 0.6588, 0.6921, 0.0582], ["Se", 0.3271, 0.3627, 0.9963], ["Se", 0.3291, 0.3626, 0.1207], ["W", 0.8259, 0.0274, 0.0583], ["Se", 0.4925, 0.694, 0.9957], ["Se", 0.494, 0.6941, 0.1215], ["W", 0.6566, 0.1915, 0.0574], ["Se", 0.3265, 0.8599, 0.996], ["Se", 0.3253, 0.8579, 0.1218], ["W", 0.8239, 0.5266, 0.0559], ["Se", 0.4887, 0.1908, 0.9955], ["Se", 0.4938, 0.1936, 0.1218], ["W", 0.9921, 0.8587, 0.0582], ["Se", 0.6558, 0.5258, 0.994], ["Se", 0.6611, 0.5264, 0.1207], ["W", 0.9944, 0.361, 0.0575], ["Se", 0.6587, 0.0257, 0.9948], ["Se", 0.6598, 0.0281, 0.1212], ["Al", 0.9726, 0.7096, 0.8646], ["Al", 0.0103, 0.318, 0.5386], ["N", 0.8129, 0.5476, 0.8787], ["Al", 0.4788, 0.4981, 0.5291], ["O", 0.3665, 0.82, 0.4817], ["N", 0.9375, 0.1007, 0.8648], ["Al", 0.4612, 0.9956, 0.5049], ["O", 0.3666, 0.3204, 0.5161], ["Al", 0.3085, 0.101, 0.4219], ["Al", 0.5401, 0.5934, 0.4217], ["N", 0.2309, 0.2831, 0.2401], ["Al", 0.0379, 0.0938, 0.4909], ["O", 0.4574, 0.8226, 0.3459], ["Al", 0.3083, 0.8648, 0.6148], ["Al", 0.4676, 0.9275, 0.2889], ["Al", 0.7565, 0.5586, 0.4816], ["Al", 0.0793, 0.0658, 0.3816], ["O", 0.0435, 0.0143, 0.5449], ["O", 0.6317, 0.0229, 0.2688], ["Al", 0.3199, 0.2438, 0.7188], ["O", 0.9047, 0.049, 0.2768], ["O", 0.5935, 0.9382, 0.527], ["Al", 0.8458, 0.1753, 0.8349], ["N", 0.3731, 0.9217, 0.7785], ["O", 0.0851, 0.9937, 0.2857], ["Al", 0.7268, 0.3209, 0.5302], ["Al", 0.9814, 0.7084, 0.2619], ["N", 0.7175, 0.2611, 0.5985], ["Al", 0.7864, 0.3853, 0.8938], ["O", 0.111, 0.2762, 0.504], ["O", 0.8409, 0.7788, 0.5976], ["N", 0.4176, 0.2065, 0.6105], ["O", 0.9778, 0.4832, 0.77], ["Al", 0.2969, 0.3794, 0.3566], ["Al", 0.3453, 0.923, 0.7105], ["N", 0.6491, 0.578, 0.3739], ["N", 0.5907, 0.7712, 0.6503], ["Al", 0.6063, 0.2233, 0.4421], ["N", 0.4246, 0.6269, 0.5372], ["Al", 0.4772, 0.194, 0.3213], ["N", 0.5492, 0.1944, 0.5094], ["N", 0.929, 0.1999, 0.7684], ["Al", 0.4936, 0.7765, 0.4945], ["Al", 0.5407, 0.9345, 0.7933], ["N", 0.1165, 0.6813, 0.8469], ["N", 0.9469, 0.7087, 0.7115], ["O", 0.8355, 0.7173, 0.4481], ["O", 0.9044, 0.3486, 0.8612], ["Al", 0.5637, 0.3989, 0.3659], ["Al", 0.138, 0.3258, 0.7729], ["N", 0.1291, 0.405, 0.71], ["O", 0.7721, 0.5119, 0.5459], ["Al", 0.0951, 0.1591, 0.2788], ["N", 0.7093, 0.4831, 0.6512], ["O", 0.8372, 0.2297, 0.5211], ["N", 0.3527, 0.9813, 0.8808], ["N", 0.481, 0.3972, 0.7041], ["O", 0.4034, 0.3197, 0.3241], ["O", 0.5567, 0.4986, 0.2412], ["Al", 0.998, 0.9909, 0.8385], ["Al", 0.7986, 0.8563, 0.4322], ["O", 0.746, 0.026, 0.3591], ["Al", 0.5184, 0.1236, 0.8598], ["N", 0.2902, 0.3142, 0.7773], ["Al", 0.9178, 0.5964, 0.7625], ["O", 0.0902, 0.4948, 0.5399], ["N", 0.4742, 0.9846, 0.6575], ["O", 0.8823, 0.7018, 0.8052], ["N", 0.865, 0.0313, 0.4615], ["Al", 0.8277, 0.4102, 0.31], ["N", 0.0622, 0.759, 0.522], ["Al", 0.0914, 0.6539, 0.3605], ["Al", 0.1992, 0.8146, 0.4734], ["O", 0.0086, 0.2761, 0.6051], ["Al", 0.8884, 0.4372, 0.4164], ["O", 0.3124, 0.0022, 0.4726], ["O", 0.8645, 0.9171, 0.6954], ["N", 0.4326, 0.7751, 0.8382], ["O", 0.9794, 0.5802, 0.6202], ["N", 0.028, 0.888, 0.8891], ["N", 0.7577, 0.4003, 0.4612], ["Al", 0.3118, 0.0481, 0.7828], ["Al", 0.4089, 0.2003, 0.5402], ["Al", 0.5182, 0.3829, 0.6377], ["Al", 0.7363, 0.0596, 0.4959], ["N", 0.1152, 0.2349, 0.3441], ["Al", 0.8251, 0.1385, 0.4108], ["O", 0.8389, 0.7266, 0.284], ["N", 0.2901, 0.5203, 0.6284], ["N", 0.4841, 0.2215, 0.3963], ["N", 0.29, 0.2127, 0.8904], ["O", 0.739, 0.4673, 0.7672], ["Al", 0.6017, 0.938, 0.6689], ["N", 0.1534, 0.542, 0.3392], ["O", 0.2061, 0.0189, 0.3694], ["Al", 0.0668, 0.6342, 0.5609], ["Al", 0.6707, 0.5095, 0.7147], ["Al", 0.7862, 0.0998, 0.2965], ["Al", 0.2932, 0.8292, 0.8436], ["O", 0.4052, 0.9931, 0.5676], ["O", 0.1407, 0.737, 0.4168], ["Al", 0.8213, 0.4235, 0.6373], ["Al", 0.2217, 0.0282, 0.8836], ["Al", 0.3841, 0.3001, 0.8343], ["Al", 0.2576, 0.3159, 0.4643], ["N", 0.1713, 0.1389, 0.4422], ["N", 0.6433, 0.0758, 0.4377], ["Al", 0.1592, 0.3418, 0.6492], ["Al", 0.7358, 0.5944, 0.5969], ["O", 0.1805, 0.4703, 0.8175], ["Al", 0.8361, 0.6789, 0.3797], ["N", 0.9385, 0.3159, 0.405], ["N", 0.8639, 0.5254, 0.2534], ["N", 0.3849, 0.0269, 0.2954], ["N", 0.599, 0.7824, 0.4354], ["N", 0.642, 0.9255, 0.7389], ["N", 0.6673, 0.6552, 0.744], ["Al", 0.8338, 0.2045, 0.6248], ["O", 0.6304, 0.2508, 0.8979], ["O", 0.5262, 0.4737, 0.8219], ["Al", 0.5289, 0.1258, 0.6105], ["Al", 0.7818, 0.8702, 0.6371], ["Al", 0.3313, 0.6216, 0.8023], ["O", 0.0797, 0.8053, 0.2125], ["Al", 0.6981, 0.5251, 0.2727], ["Al", 0.8372, 0.0146, 0.7452], ["Al", 0.4597, 0.4888, 0.7583], ["Al", 0.711, 0.5451, 0.8227], ["O", 0.2441, 0.7184, 0.5781], ["O", 0.8552, 0.3173, 0.6775], ["N", 0.9074, 0.8884, 0.373], ["N", 0.1533, 0.8985, 0.6231], ["Al", 0.9547, 0.3482, 0.73], ["O", 0.3607, 0.7554, 0.2626], ["Al", 0.5859, 0.9115, 0.3928], ["O", 0.1052, 0.7702, 0.3114], ["N", 0.3617, 0.4472, 0.4191], ["Al", 0.4767, 0.6239, 0.611], ["Al", 0.3271, 0.6459, 0.3183], ["O", 0.1642, 0.018, 0.8154], ["O", 0.6506, 0.0825, 0.83], ["Al", 0.8601, 0.7881, 0.7442], ["O", 0.2053, 0.2146, 0.6634], ["Al", 0.3959, 0.4113, 0.2656], ["Al", 0.9047, 0.9001, 0.3035], ["O", 0.7644, 0.0304, 0.6354], ["Al", 0.0397, 0.3561, 0.3471], ["Al", 0.5798, 0.7402, 0.7219], ["O", 0.8905, 0.9274, 0.7859], ["O", 0.8836, 0.2856, 0.3037], ["N", 0.6463, 0.3564, 0.3125], ["Al", 0.2078, 0.9502, 0.3106], ["O", 0.368, 0.5164, 0.3098], ["Al", 0.0707, 0.7357, 0.6655], ["N", 0.5486, 0.5192, 0.592], ["O", 0.4496, 0.1938, 0.813], ["N", 0.9003, 0.5502, 0.3645], ["N", 0.3989, 0.6176, 0.7415], ["Al", 0.2613, 0.5791, 0.5663], ["Al", 0.0358, 0.8681, 0.5664], ["N", 0.2995, 0.0701, 0.7136], ["Al", 0.2589, 0.5894, 0.691], ["Al", 0.2459, 0.0784, 0.6469], ["N", 0.2377, 0.7463, 0.6816], ["O", 0.5964, 0.5494, 0.481], ["Al", 0.0443, 0.5017, 0.8332], ["H", 0.8646, 0.4807, 0.2204], ["H", 0.3013, 0.7347, 0.2342], ["H", 0.224, 0.2685, 0.2024], ["H", 0.1078, 0.8995, 0.2096], ["H", 0.239, 0.2495, 0.9095], ["H", 0.4711, 0.7663, 0.8717], ["H", 0.9567, 0.1205, 0.902], ["H", 0.9792, 0.8806, 0.9219]]}, "definitions": "The barrier for holes is the channel's valence edge less the insulator's, and that for electrons is the insulator's conduction edge less the channel's. By our own rule, the glass's valence edge passes over one filled level for every 20 anions, which in oxides usually puts it 0.2 to 0.7 eV under the highest, and with nitrogen can put it further. Its conduction edge passes over up to as many empty levels that are spread over fewer than ten atoms.", "run_times": ["r²SCAN and HSE06 on the channel in our DFT code, 2 runs (3 to 12 atoms): 24 to 45 s each on 16 vCPUs (AMD EPYC, Intel Xeon).", "melt, quench and vibrations of the glass with PET-MAD, 6 runs (132 atoms): 2,852 to 2,933 s each on 4 vCPUs (AMD EPYC).", "r²SCAN relaxation of the glass in our DFT code, 6 runs (132 atoms): 133 to 817 s each on 16 vCPUs (AMD EPYC, Intel Xeon).", "levels of the glass in our DFT code, once with HSE06 and twice with dielectric-dependent PBE0, 6 runs (132 atoms): 118 to 254 s each on 16 vCPUs (AMD EPYC, Intel Xeon).", "melt and quench of the film with PET-MAD, 16 runs (174 atoms): 2,752 to 4,100 s each on 4 vCPUs (AMD EPYC).", "relaxation of the sheet on the film with PET-MAD and D3, 16 runs (210 atoms): 309 to 1,472 s each on 4 vCPUs (AMD EPYC, Intel Xeon).", "r²SCAN+rVV10 relaxation of the stack in our DFT code, 16 runs (210 atoms): 64 to 132 s each on 16 vCPUs (AMD EPYC, Intel Xeon)."]}